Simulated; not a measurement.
{"property": "binding energies and charge levels of a defect pair", "host": "monoclinic HfO₂", "formula": "HfO2", "space_group": "P2_1/c", "defect": "Si on a site of Hf next to Zr on a site of Hf", "symbol": "Si_Hf–Zr_Hf", "method": "The defects' values and the gaps are calculated by DFT, and not measured. The main ones are the hybrid HSE06's, with PBE0's and r²SCAN's beside them where those were obtained. The program is the DFT code, a plane-wave PAW code, at 420 eV, with one mean-value k-point in each supercell. In every functional the cell is held at r²SCAN's lattice, and the host's sites and the distances between them are r²SCAN's. At each charge r²SCAN relaxed many starts in the small cell (sites, bonds made or broken, spins and random moves), and the best of those in the main cell. HSE06 then relaxed the best few at the charges that might be stable, with further starts where a carrier might settle on one atom. PBE0, whose gap is wider, relaxed HSE06's lowest states again. Charged cells have Kumagai and Oba's correction (Phys. Rev. B 89, 195205), by our own code, with the static permittivity. Band edges are the perfect crystal's in the same functional, a hybrid's from a coarse mesh plus r²SCAN's change to a fine one, and they aren't shifted to the measured gap. As a check of the size, r²SCAN's lowest structures were relaxed again in the large cell. There is no spin–orbit coupling, dispersion term or vibrational energy. Each run's spin is collinear and fixed. Open shells with no net spin were tried only on dangling bonds in a covalent crystal, or where some moments had turned over by themselves. Holes on separate anions were mostly tried only with parallel spins, so their net spin is undecided.", "known_error": "Against 60 measured levels of pairs, most of them in Si and none a deep one in an oxide, this method's HSE06 missed by 0.09 eV on average and by at most 0.42, so close levels or spins may be in the wrong order, and 14 of the 60 came out metastable or at or beyond a band's edge. Against 18 measured binding energies HSE06 missed by 0.21 eV on average and by at most 0.74, nearly always binding too strongly. Other functionals' values weren't checked against measurements. Levels in wide-gap oxides and nitrides are probably less sure, since they move with the share of exact exchange. The large cell moved about 95% of r²SCAN's levels and bindings by 0.09 eV or less, though it tends to move a layered host's further. Searching 61 defects again, with three times the random moves, found a lower state in HSE06 for 5 of them, by 0.2 to 0.5 eV, and at 7 of 183 stable charges.", "definitions": "The two parts are nearest neighbours of their kinds of site, and an interstitial lies beside its partner or on an atom beside it. A binding energy is the separate parts' energy less the pair's, so it's positive where they attract. At a fixed charge the parts share it in the cheapest way that their counted states allow, which may leave a hole (h⁺) or an electron (e⁻) to the crystal. At a given Fermi level each has its own stable charge, and electrons come and go at that level. A neutral defect is the lowest of its neutral state and its charged ones with their carriers given to the crystal, at the band's edge or self-trapped. Each charge has the lowest sites, shape and spin that were found for it, so a level may join states on unlike sites. Levels are thermodynamic. Stable charges, structures and unlabelled values are HSE06's. A level at or just beyond an edge is of a localised state, and may lie inside the real gap, above all where HSE06's is too narrow. Another functional's values are for the same charges, from its own valence band, and may lie outside its own gap. They're left out where no such state was obtained in it, or its lowest isn't counted. A state isn't counted if a carrier has over 30% of its weight spread on the far half of the atoms, so shallow, hydrogen-like levels are missing, and such a donor or acceptor shows as charged across the gap. Nor is one in which the host breaks down at an extreme charge, by joining its anions with more holes than the parts bring or by further atoms leaving their sites, though most that have a milder charge's shape do count, as do most pairs with v_O at +2. Such states weren't searched in full. A state's energy is its cell's less the perfect cell's, with its electrons exchanged at the valence band's top and no reservoir for its atoms. Its nearest atoms are in Å from its middle. An atom's moment is the spin in its share of the cell, which can be a neighbour's dangling bond's. A small v is a vacancy.", "notes_with_values_in_HSE06_unless_they_name_another_method": ["Some of these results are doubtful; see the notes after them."], "band_gap_eV": {"HSE06": 5.69, "PBE0": 6.45, "r2SCAN": 4.59}, "binding_energies": {"at_fixed_charge": [{"reaction": "Si_Hf(+1) + Zr_Hf(0) → Si_Hf–Zr_Hf(+1)", "binding_eV": {"HSE06": 0.03, "PBE0": 0.03, "r2SCAN": 0.03, "r2SCAN_in_the_large_cell": 0.03}}, {"reaction": "Si_Hf(0) + Zr_Hf(0) → Si_Hf–Zr_Hf(0)", "binding_eV": {"HSE06": 0.02, "PBE0": 0.02, "r2SCAN": 0.03, "r2SCAN_in_the_large_cell": 0.03}}, {"reaction": "Si_Hf(-1) + Zr_Hf(0) → Si_Hf–Zr_Hf(-1)", "binding_eV": {"HSE06": 0.01, "PBE0": 0.01, "r2SCAN": 0.01, "r2SCAN_in_the_large_cell": 0.01}}, {"reaction": "Si_Hf(-2) + Zr_Hf(0) → Si_Hf–Zr_Hf(-2)", "binding_eV": {"HSE06": 0.04, "PBE0": 0.03, "r2SCAN": 0.04, "r2SCAN_in_the_large_cell": 0.03}}], "by_fermi_level_in_HSE06": [{"fermi_level": "the host's own trapped hole's", "reaction": "Si_Hf(+1) + Zr_Hf(0) → Si_Hf–Zr_Hf(+1)", "binding_eV": {"HSE06": 0.03}}, {"fermi_level": "mid-gap", "reaction": "Si_Hf(0) + Zr_Hf(0) → Si_Hf–Zr_Hf(0)", "binding_eV": {"HSE06": 0.02}}, {"fermi_level": "the conduction band's bottom", "reaction": "Si_Hf(-2) + Zr_Hf(-1) → Si_Hf–Zr_Hf(-2) + e⁻", "binding_eV": {"HSE06": -0.07}}], "between_neutral_defects_in_HSE06": {"binding_eV": {"HSE06": 0.02}, "with_their_carriers_in_the_crystal": []}}, "stable_charges_in_HSE06": [1, 0, -1, -2], "charge_transition_levels": [{"transition": "(+1/0)", "above_valence_band_eV": {"HSE06": 0.7, "PBE0": 1.08, "r2SCAN": 0.11, "r2SCAN_in_the_large_cell": 0.09}, "below_conduction_band_in_HSE06_eV": 4.98}, {"transition": "(0/-1)", "above_valence_band_eV": {"HSE06": 4.72, "PBE0": 5.11, "r2SCAN": 3.91, "r2SCAN_in_the_large_cell": 3.95}, "below_conduction_band_in_HSE06_eV": 0.97}, {"transition": "(-1/-2)", "above_valence_band_eV": {"HSE06": 4.96, "PBE0": 5.36, "r2SCAN": 4.3, "r2SCAN_in_the_large_cell": 4.3}, "below_conduction_band_in_HSE06_eV": 0.72}], "parts_alone": {"Si_Hf": {"stable_charges_in_HSE06": [1, 0, -1, -2], "charge_transition_levels": [{"transition": "(+1/0)", "above_valence_band_eV": {"HSE06": 0.7, "PBE0": 1.07, "r2SCAN": 0.11, "r2SCAN_in_the_large_cell": 0.09}, "below_conduction_band_in_HSE06_eV": 4.99}, {"transition": "(0/-1)", "above_valence_band_eV": {"HSE06": 4.7, "PBE0": 5.1, "r2SCAN": 3.89, "r2SCAN_in_the_large_cell": 3.93}, "below_conduction_band_in_HSE06_eV": 0.98}, {"transition": "(-1/-2)", "above_valence_band_eV": {"HSE06": 4.99, "PBE0": 5.39, "r2SCAN": 4.33, "r2SCAN_in_the_large_cell": 4.33}, "below_conduction_band_in_HSE06_eV": 0.69}]}, "Zr_Hf": {"stable_charges_in_HSE06": [0, -1], "charge_transition_levels": [{"transition": "(0/-1)", "above_valence_band_eV": {"HSE06": 5.58, "PBE0": 5.99, "r2SCAN": 4.71}, "below_conduction_band_in_HSE06_eV": 0.11}]}}, "states": [{"method": "HSE06", "charge": 1, "stable_for_fermi_levels_eV": [0.0, 0.7], "net_spin_μB": 1, "structure": "One Si lies 0.36 Å from a 7-fold site of Hf, with 5 O at 1.70 to 1.88 Å. One Zr lies on a 7-fold site of Hf, with 7 O at 2.01 to 2.52 Å. Those two atoms are 3.70 Å apart. Of the host's other atoms, these have drawn apart: Hf–O from 2.24 to 3.05 Å. Its largest moments, in μB, are 0.49 on O and 0.45 on O.", "energy_eV": {"HSE06": 26624.992}, "of_which_Kumagai_Oba_correction_eV": -0.196, "nearest_atoms": ["Si 1.24 1.35 0.27", "Zr -1.24 -1.35 -0.27", "O 2.00 2.60 -0.59", "O 2.55 0.20 0.36", "O 1.74 1.83 1.88", "O 0.37 0.45 -0.99", "O -0.32 2.21 0.88", "O -2.45 0.10 0.40", "O -2.93 -2.46 -0.60", "O -1.87 -0.73 -2.19", "O -0.59 -2.92 1.06", "O -0.17 -0.45 1.37", "O -0.12 -2.85 -1.57", "O -0.33 2.37 -1.75"], "next_state_found": {"method": "HSE06", "higher_by_eV": {"HSE06": 0.02}, "net_spin_μB": 1, "structure": "One Si lies 0.35 Å from a 7-fold site of Hf, with 5 O at 1.70 to 1.88 Å. One Zr lies on a 7-fold site of Hf, with 7 O at 2.03 to 2.25 Å. Those two atoms are 3.60 Å apart. Of the host's other atoms, these have drawn apart: Hf–O from 2.24 to 3.03 Å. Its largest moments, in μB, are 0.51 on O and 0.44 on O."}}, {"method": "HSE06", "charge": 0, "stable_for_fermi_levels_eV": [0.7, 4.72], "net_spin_μB": 0, "structure": "One Si lies 0.53 Å from a 7-fold site of Hf, with 4 O at 1.64 to 1.72 Å. One Zr lies on a 7-fold site of Hf, with 7 O at 2.02 to 2.37 Å. Those two atoms are 3.64 Å apart.", "energy_eV": {"HSE06": 26625.696}, "of_which_Kumagai_Oba_correction_eV": 0, "nearest_atoms": ["Si 1.35 1.22 0.14", "Zr -1.35 -1.22 -0.14", "O 2.62 0.22 0.42", "O 1.93 2.59 -0.59", "O 0.34 0.29 -0.85", "O 1.44 1.81 1.76", "O -2.61 0.22 0.50", "O -3.07 -2.36 -0.50", "O -0.38 -0.37 1.53", "O -2.00 -0.60 -2.06", "O -0.74 -2.83 1.16", "O -0.26 -2.77 -1.44", "O -0.92 2.51 1.26", "O -0.47 2.59 -1.65", "Hf 3.30 0.84 2.38"], "next_state_found": {"method": "HSE06", "higher_by_eV": {"HSE06": 0.03}, "net_spin_μB": 0, "structure": "One Si lies on a 7-fold site of Hf, with 5 O at 1.72 to 1.88 Å. One Zr lies on a 7-fold site of Hf, with 7 O at 2.03 to 2.27 Å. Those two atoms are 3.68 Å apart."}}, {"method": "HSE06", "charge": -1, "stable_for_fermi_levels_eV": [4.72, 4.96], "net_spin_μB": 1, "structure": "One Zr lies on a 7-fold site of Hf, with 7 O at 2.09 to 2.21 Å. One Si lies 0.61 Å from a 7-fold site of Hf, with 3 O at 1.67 to 1.69 Å. Those two atoms are 3.32 Å apart. Its largest moments, in μB, are 0.60 on Si.", "energy_eV": {"HSE06": 26630.416}, "of_which_Kumagai_Oba_correction_eV": 0.351, "nearest_atoms": ["Zr 0.53 1.00 -1.22", "Si -0.53 -1.00 1.22", "O -1.15 0.28 2.08", "O -1.74 -2.14 1.14", "O -0.76 -0.48 -0.38", "O -1.24 2.08 -1.50", "O 1.73 0.06 0.28", "O 1.09 2.52 0.19", "O -0.31 0.27 -3.05", "O 2.05 -0.13 -2.26", "O 1.56 2.54 -2.42", "O 1.22 -2.81 0.13", "O 0.75 -2.73 2.93", "O 1.27 0.01 3.17", "Hf -2.50 -1.62 -0.84"], "next_state_found": {"method": "HSE06", "higher_by_eV": {"HSE06": 0.68}, "net_spin_μB": 1, "structure": "One Si lies 0.53 Å from a 7-fold site of Hf, with 4 O at 1.65 to 1.71 Å. One Zr lies on a 7-fold site of Hf, with 7 O at 2.13 to 2.37 Å. Those two atoms are 3.63 Å apart. Its largest moments, in μB, are 0.43 on Zr."}}, {"method": "HSE06", "charge": -2, "stable_for_fermi_levels_eV": [4.96, 5.69], "net_spin_μB": 0, "structure": "One Zr lies on a 7-fold site of Hf, with 7 O at 2.08 to 2.25 Å. One Si lies 0.49 Å from a 7-fold site of Hf, with 3 O at 1.76 to 1.83 Å. Those two atoms are 3.34 Å apart.", "energy_eV": {"HSE06": 26635.378}, "of_which_Kumagai_Oba_correction_eV": 0.879, "nearest_atoms": ["Zr 0.47 1.01 -1.25", "Si -0.47 -1.01 1.25", "O -1.23 0.36 2.06", "O -1.88 -2.06 1.10", "O -0.82 -0.41 -0.44", "O -1.28 2.14 -1.56", "O 1.79 0.14 0.17", "O -0.34 0.31 -3.11", "O 1.03 2.55 0.15", "O 2.01 -0.12 -2.33", "O 1.53 2.57 -2.47", "O 0.78 -2.77 2.96", "O 1.27 -2.84 0.05", "O 1.27 0.07 3.18", "Hf -2.50 -1.56 -0.85"], "next_state_found": {"method": "HSE06", "higher_by_eV": {"HSE06": 0.02}, "net_spin_μB": 0, "structure": "One Si lies 0.49 Å from a 7-fold site of Hf, with 3 O at 1.76 to 1.83 Å. One Zr lies on a 7-fold site of Hf, with 7 O at 2.07 to 2.30 Å. Those two atoms are 3.87 Å apart."}}, {"method": "HSE06", "charge": -3, "stable_for_fermi_levels_eV": null, "net_spin_μB": 1, "structure": "One Si lies 0.50 Å from a 7-fold site of Hf, with 3 O at 1.76 to 1.79 Å. One Zr lies on a 7-fold site of Hf, with 7 O at 2.09 to 2.31 Å. Those two atoms are 2.98 Å apart. Its largest moments, in μB, are 0.44 on Zr.", "energy_eV": {"HSE06": 26641.156}, "of_which_Kumagai_Oba_correction_eV": 1.55}, {"method": "HSE06", "charge": -4, "stable_for_fermi_levels_eV": null, "net_spin_μB": 0, "structure": "One Si lies between the sites, with 2 O at 1.68 to 1.70 Å and 2 Hf at 2.72 to 2.83 Å. One Zr lies on a 7-fold site of Hf, with 7 O at 2.09 to 2.29 Å. A 7-fold site of Hf is empty, 1.71 Å from the Si and 3.87 Å from the Zr. Those two atoms are 2.88 Å apart.", "energy_eV": {"HSE06": 26647.227}, "of_which_Kumagai_Oba_correction_eV": 2.341}, {"method": "HSE06", "charge": -5, "stable_for_fermi_levels_eV": null, "net_spin_μB": 1, "structure": "One Zr lies on a 7-fold site of Hf, with 7 O at 2.12 to 2.35 Å and 1 Si at 2.60 Å. One Si lies between the sites, with 2 O at 1.66 to 1.72 Å, 1 Zr at 2.60 Å and 1 Hf at 2.72 Å. A 7-fold site of Hf is empty, 3.93 Å from the Zr and 1.86 Å from the Si. Those two atoms are 2.60 Å apart. Its largest moments, in μB, are 0.42 on Zr, 0.14 on Si and 0.11 on Hf.", "energy_eV": {"HSE06": 26653.133}, "of_which_Kumagai_Oba_correction_eV": 3.329}, {"method": "HSE06", "charge": -6, "stable_for_fermi_levels_eV": null, "net_spin_μB": 0, "structure": "One Zr lies 0.35 Å from a 7-fold site of Hf, with 7 O at 2.11 to 2.54 Å and 1 Si at 2.61 Å. One Si lies between the sites, with 2 O at 1.71 to 1.78 Å, 1 Zr at 2.61 Å and 2 Hf at 2.82 to 2.83 Å. A 7-fold site of Hf is empty, 3.75 Å from the Zr and 1.74 Å from the Si. Those two atoms are 2.61 Å apart.", "energy_eV": {"HSE06": 26659.197}, "of_which_Kumagai_Oba_correction_eV": 4.518}], "search": {"charges_tried": [-8, -7, -6, -5, -4, -3, -2, -1, 0, 1], "r2SCAN_relaxations_in_the_small_cell": 573, "r2SCAN_relaxations_in_the_main_cell": 70, "HSE06_relaxations": 44}, "host_crystal": {"lattice": "relaxed in r²SCAN", "primitive_cell_Å": ["5.1140 0.0000 -0.0063", "0.0000 5.1815 0.0000", "-0.8642 0.0000 5.2243"], "atoms_Å": ["Hf 0.8923 0.2168 1.5230", "Hf 3.3574 4.9648 3.6950", "Hf 3.7896 2.8075 1.0828", "Hf 0.4602 2.3740 4.1351", "O -0.1845 3.8465 2.7241", "O 4.4343 1.3350 2.4938", "O 4.0022 1.2557 5.1060", "O 0.2476 3.9258 0.1120", "O 1.6318 0.8613 3.4243", "O 2.6180 4.3202 1.7937", "O 2.1859 3.4521 4.4058", "O 2.0639 1.7294 0.8121"], "static_permittivity_in_r2SCAN_xx_yy_zz": [19.8, 18.3, 15.0], "supercells": {"small": {"atoms": 96, "nearest_image_Å": 10.6}, "main": {"atoms": 144, "nearest_image_Å": 12.4, "matrix": [[-1, 2, -1], [1, 2, 1], [2, -1, -1]], "k_point": [0.23, -0.23, -0.208]}, "large": {"atoms": 288, "nearest_image_Å": 15.9}}}, "notes_on_the_results": {"notes_with_values_in_HSE06_unless_they_name_another_method": ["Si_Hf–Zr_Hf(-2) has more electrons than such parts usually hold, near the conduction band, so some may be the host's own.", "Si_Hf(-2) has more electrons than such parts usually hold, near the conduction band, so some may be the host's own.", "In HSE06 the host traps a hole by itself, 0.10 eV from the band's edge, so a further one that a defect holds no more than 0.05 eV deeper isn't counted."]}, "run_times": ["search of many r²SCAN relaxations, four at a time, in the small cell, 12 runs (96 atoms): 1,734 to 4,072 s each on 16 vCPUs (AMD EPYC).", "r²SCAN relaxation, in the main cell, 72 runs: 79 to 602 s each on 8 vCPUs (AMD EPYC, Intel Xeon).", "HSE06 band edges, in the primitive cell (12 atoms): 17 s on 32 vCPUs (AMD EPYC).", "r²SCAN band edges, in the primitive cell, 2 runs (12 atoms): 8 to 42 s each on 32 vCPUs (AMD EPYC).", "HSE06 relaxation, in the main cell, 45 runs: 7 to 29 s each on one H100.", "r²SCAN relaxation, in the large cell: 94 s on 32 vCPUs (AMD EPYC).", "r²SCAN relaxation, in the large cell, 5 runs: 7 to 13 s each on one H100.", "PBE0 relaxation, in the main cell, 6 runs: 6 to 19 s each on one H100.", "PBE0 band edges, in the primitive cell (12 atoms): 15 s on 32 vCPUs (AMD EPYC)."]}